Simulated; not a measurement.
{"formula": "ScBi", "space_group": "Fm-3m", "property": "pair of antisites", "of": {"defect": "Bi and Sc on each other's sites", "charge": 0}, "method": {"name": "r²SCAN+rVV10 supercell, relaxed in a fixed cell", "program": "dft", "known_error": "It wasn't checked against measurement; in our tests larger cells changed it by up to 0.52 eV, and may change it by more where the two atoms aren't neighbours or leave their sites."}, "notes": ["Two nearby atoms of unlike elements, from among Bi and Sc, were exchanged in a supercell of 54 atoms that repeats every 12.7 Å, and all atoms were relaxed in the fixed cell.", "The values leave out spin–orbit coupling.", "The remaining notes are on the crystal's structure and ground state.", "A real form can lie above another if it is made at high pressure or temperature. DFT can also misrank two forms, as r²SCAN puts rutile above anatase, and hcp Co above bcc."], "values": {"energy_to_exchange_two_nearby_atoms_eV": 6.9}, "structure": {"cell": {"a": 5.983}, "sites": [["Sc", "4a", 0, 0, 0], ["Bi", "4b", 0.5, 0.5, 0.5]], "relaxed_in": "r²SCAN+rVV10", "starting_structure": "a calculated one from the Materials Project"}, "ground_state": {"method": "r²SCAN+rVV10", "program": "dft", "energy_above_hull_meV_per_atom": 6, "magnetic_order": "none"}, "notes_on_the_results": {"notes": ["The cheapest pair that stays exchanged is Bi–Sc (5.18 Å), whose exchange takes 6.90 eV.", "The mean distance to the atoms that were nearest to each site goes from 2.99 to 3.33 Å with Sc on Bi's site (6 Sc, which end at 2.99 to 3.66 Å) and from 2.99 to 3.09 Å with Bi on Sc's site (6 Bi). Those atoms are each site's nearest before the swap, and needn't be so afterwards. The distances that shorten by 0.4 Å or more, to under 3.6 Å, are 3 Bi–Sc from 4.23 to 3.22 Å. One Sc atom moves by 1.1 Å.", "The exchanged atoms' moments: Sc +0.8 μB, against +0.0 on its own site. Each is counted in a sphere whose size follows the atom's shortest bond, so part of a change can come from that. It has a moment of 2.71 μB.", "A learned potential (PET-OMat) gave DFT its first guess. It also pushed the atoms around this pair to look for other minima, and the lowest that it reached in that way led DFT to the same energy as another starting structure. Bi–Sc (2.99 Å) doesn't count, since on relaxing one of the two atoms goes back to its own site.", "The remaining notes are on the crystal's structure and ground state.", "The crystal lies 6 meV per atom above another structure of this formula, one from our own calculations in space group P6_3/mmc.", "Spin–orbit coupling takes the ground state's density of states at the Fermi level from 0.16 to 0.19 per eV per atom."]}, "run_times": {"this_property": ["The learned potential PET-OMat, relaxations of a supercell with an antisite pair, 2 runs (54 atoms, 1 defect position): 28 to 41 s each on 16 vCPUs (AMD EPYC).", "r²SCAN+rVV10 relaxation in a fixed cell, 6 runs (54 atoms, 16 k-points): from 35 s (5 steps) to 3.5 min (spin-polarised, 6 steps) on 16 vCPUs (AMD EPYC), summing to 10 min.", "r²SCAN+rVV10 single point, 7 runs (54 atoms, spin-polarised): from 49 s (16 k-points) to 6.1 min (5×5×5 k-mesh) on 16 vCPUs (AMD EPYC), summing to 17 min.", "r²SCAN+rVV10 single point, 2 runs (2 atoms): 5 s (432 k-points) and 7 s (15×15×15 k-mesh) on 4 vCPUs (AMD EPYC).", "Together these used 7.6 vCPU-hours.", "Its runs, timed or not, include those on the perfect crystal."]}}